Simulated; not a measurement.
{"formula": "TcO2", "space_group": "P2_1/c", "property": "electric field gradients and quadrupole couplings", "method": {"name": "r²SCAN", "program": "dft", "known_error": "In our tests on 74 crystals, none a known magnet or with a U, 83 quadrupole couplings lay typically 10% from the measured ones, but small ones can be far off, and in four salts with nearly degenerate d orbitals Fe's Mössbauer splittings were mostly 1.6 to 3 times too large."}, "notes": ["The gradients are for atoms at rest. Vzz is the tensor's principal value of largest size. A coupling is the size of eQVzz/h, for the isotope's tabulated quadrupole moment Q (Stone, IAEA, INDC(NDS)-0833, 2021). A site's number counts its element's sites in the structure's order.", "The gradients are those of the magnetic state, whose order, uneven filling of the orbitals or slight distortion can give a site a gradient or an asymmetry that the structure's symmetry forbids. Where it makes a site's atoms differ, the largest is given. An NQR line leaves out the hyperfine field of that order, which would split it.", "The remaining notes are on the crystal's structure and ground state.", "r²SCAN can choose the wrong magnetic order, or give one to a crystal that really has none."], "caution": "The crystal's structure or ground state is in some doubt; see the notes after the results.", "values": {"sites": {"Tc": {"Vzz_1e21_V_per_m2": 4.4, "asymmetry": 0.17, "isotope": "99Tc", "quadrupole_coupling_size_MHz": 13.7, "highest_NQR_line_MHz": 2.28}, "O1": {"Vzz_1e21_V_per_m2": -8.24, "asymmetry": 0.26, "Vzz_axis": "at 87° to its shortest bond (to Tc)", "isotope": "17O", "quadrupole_coupling_size_MHz": 5.1, "highest_NQR_line_MHz": 1.51}, "O2": {"Vzz_1e21_V_per_m2": -6.85, "asymmetry": 0.47, "Vzz_axis": "at 87° to its shortest bond (to Tc)", "isotope": "17O", "quadrupole_coupling_size_MHz": 4.24, "highest_NQR_line_MHz": 1.22}}}, "structure": {"cell": {"a": 5.508, "b": 4.804, "c": 5.533, "beta": 117.84}, "sites": [["Tc", "4e", 0.2375, 0.0079, 0.2208], ["O", "4e", 0.1139, 0.7015, 0.3791], ["O", "4e", 0.3938, 0.1839, 0.5944]], "relaxed_in": "r²SCAN", "starting_structure": "a calculated one from the Materials Project"}, "ground_state": {"method": "r²SCAN", "program": "dft", "energy_above_hull_meV_per_atom": 0, "magnetic_order": "antiferromagnetic"}, "notes_on_the_results": {"notes": ["By Löwdin's projections, O1's p orbital along the axis of Vzz holds 1.76 electrons, and the two across it 1.56 each on average; O2's p orbital along the axis of Vzz holds 1.76 electrons, and the two across it 1.59 each on average. These counts move charge from anions to cations, so they compare only between sites with like neighbours, and to about 0.03 electron. In our tests an imbalance of under 0.2 electron followed the gradient poorly.", "The remaining notes are on the crystal's structure and ground state.", "Without a U, the gap in r²SCAN of a compound with moments on an open d shell can be several times too narrow."]}, "run_times": {"this_property": ["r²SCAN single point with electric field gradients (24 atoms, 150 k-points, spin-polarised): 42 s on 16 vCPUs (AMD EPYC).", "r²SCAN single point (24 atoms, 150 k-points, spin-polarised): 56 s on 16 vCPUs (AMD EPYC).", "Together these used 26 vCPU-minutes."]}}